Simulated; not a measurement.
{"film": "amorphous In–Ga–Zn oxide (In:Ga:Zn = 2:3:1)", "defect": "one added H", "method": "Plane-wave PAW DFT in VASP 6.6.1, with the potentials In_d, Ga_d_GW, Zn, O and H, at 450 eV, in a periodic amorphous cell of about 72 metal atoms, made self-consistent at the one k-point (¼, ¼, ¼). Each run begins with a rough one in PBEsol, which in a charged cell gives a BRMIX warning, as it starts from neutral atoms. Every run is a single point at a structure that r²SCAN relaxed in our DFT code, in a cell that a learned potential had quenched. A defect's structure is a minimum from a search about one site. It needn't be the lowest there, nor its charge the stable one. The cell has one defect for about 100 O, and a uniform background cancels any charge. Its O are matched to the perfect film's by the least movement, which also names any vacant site, and a distance from the defect is from the nearest of that site and its H. The O K edge is the absorption of X-rays by one O's 1s electron, in the dipole approximation, as the mean of three polarisations. The cell is made self-consistent, without spin, with a whole 1s electron or half of one taken from that O and from the cell, in the meta-GGA r²SCAN or LAK. With that density held, the empty levels are found at four special k-points. A line's energy is its level, plus the cost in total energy of the whole hole in the same functional, plus one constant for each method, which puts crystalline ZnO's highest peak at 537.6 eV, the median of seven published spectra, which span 1.1 eV. Lines are Gaussians, 1 eV wide at half height, and there are no vibrations or excitations of a second electron. Everything is for 528 to 548 eV. The edge is where the cross-section first reaches 0.25 Mb, the mean energy is weighted by it, and a peak is a maximum that stands out by 3% of the highest. An initial-state shift is the depth of r²SCAN's 1s level with no hole, less the mean in the perfect cell. For that, the levels of the half of the atoms that lie furthest from the defect are aligned with the perfect cell's. The O is the hydroxyl's, or at a vacancy the one within 4 Å whose level the vacancy changes most, up or down. It's compared with the O at the same site of the perfect film. A film's spectrum would be the mean over all its O. The initial-state shifts aren't corrected for the charged defect's periodic images or background. In, Ga and Zn count as bonded to O within 2.65, 2.35 and 2.5 Å, and to H within 2.45, 2.2 and 2.25, and H to O within 1.3.", "film's_making": "The film is modelled by 8 cubic, periodic and stoichiometric cells of 174 atoms, with no surface and no hydrogen of their own. A learned potential cooled each from a melt, at 10 K/ps from 1,900 to 700 K, at no pressure. r²SCAN relaxed the cells to zero pressure, though a cube keeps a shear stress of about 1 GPa, and aged them: it put a vacancy (neutral, and +2) or a proton at each O, or a hydride beside each metal atom, relaxed, undid that and relaxed again, and kept any form that was over 0.04 eV lower with no O–O or metal–metal bond. A wider search can still find lower ones. A sputtered or ALD film isn't made so, and its structure may differ.", "known_errors": "At three sites in r²SCAN with a whole hole, a 3×3×3 mesh in place of the four k-points changed the cross-section by 1% on average, and moved the edge and peaks by at most 0.1 eV, though a faint peak can come or go. No larger cell was tried, and no second code has repeated a spectrum.", "lab_check": "Six measured peaks of crystalline β-Ga₂O₃, In₂O₃ and Mg(OH)₂ were compared with our nearest ones. On the scale that we had fixed beforehand, from the highest peaks of ZnO and MgO, r²SCAN's with a whole hole were 1.0 eV off on average, or 30% of the peaks' spacing, which misses our bar of 15%. That matched different peaks of MgO, so after seeing the spectra we set the scale here on ZnO alone. On it the miss is 0.5 eV (15%) with a whole hole in either functional, which is no fresh test. Half a hole does as well on the oxides, but gives no separate first peak in the hydroxide. The heights weren't checked, and we found no measured spectrum of a film like these or of a defect.", "series": "O K edges: added H atoms in amorphous In–Ga–Zn oxide (In:Ga:Zn = 2:3:1)", "cell": {"name": "cell 6, site 116", "atoms_with_no_defect": "In24 Ga36 Zn12 O102", "side_Å": 13.13, "film's_density_g/cm³": 5.81}, "charge": "+1", "hydrogen_is": "a hydroxyl", "atoms_within_4_Å_of_the_defect_or_described_below,_by_their_numbers_in_this_cell,_xyz_in_Å": "H 174: 0.00 0.00 0.00; O 155: 0.08 -0.59 0.77; O 89: 0.18 -0.32 -1.99; Ga 58: 0.59 -2.07 -1.50; In 11: 2.21 -0.98 1.10; In 15: -1.65 -1.98 0.66; O 132: -2.42 -1.21 -1.25; O 118: 3.07 0.48 -0.18; Zn 71: -1.68 -0.24 -2.71; O 134: 2.22 -2.24 -0.63; O 102: 1.61 2.65 0.89; Ga 52: 0.90 1.97 2.41; O 127: 1.64 0.29 2.87; O 130: -0.34 -3.29 -0.37; O 167: -2.63 -0.80 2.02; O 116: -0.89 2.11 2.59; Ga 43: -1.92 0.63 2.93; Ga 38: 1.28 0.22 -3.34; O 135: -0.85 3.37 -1.68; Ga 50: 3.31 2.19 0.37", "about_this_form": ["The film doesn't go back once this defect is undone, so its changes include a lasting rearrangement."], "O": "atom 155", "is": "a hydroxyl's O", "neighbours_(and_how_many_O_each_metal_has)": "In at 2.20 Å (6 O), In at 2.22 Å (6 O); H at 0.974 Å", "from_the_defect_Å": 0.97, "in_the_perfect_film": "Ga at 1.84 Å (4 O), In at 2.20 Å (6 O), In at 2.21 Å (5 O)", "moved_from_there_Å": 0.16, "initial-state_shift_in_r²SCAN_eV": 0.33, "of_which_the_change_from_the_perfect_film_eV": 0.51, "absorption_in_the_perfect_film": {"cross-section_in_Mb_at_every_0.5_eV_from_528_eV": {"r²SCAN, whole hole": "0.00 0.00 0.00 0.00 0.00 0.03 0.08 0.18 0.40 0.76 1.16 1.23 0.99 0.75 0.59 0.59 0.73 0.86 0.84 0.68 0.54 0.46 0.46 0.51 0.52 0.48 0.42 0.36 0.33 0.37 0.38 0.35 0.32 0.31 0.34 0.35 0.33 0.32 0.34 0.39 0.43", "r²SCAN, half a hole": "0.00 0.00 0.00 0.00 0.01 0.04 0.09 0.19 0.33 0.58 0.97 1.24 1.14 0.89 0.73 0.73 0.88 1.07 1.10 0.93 0.69 0.60 0.65 0.69 0.66 0.59 0.50 0.42 0.43 0.46 0.44 0.39 0.35 0.37 0.40 0.39 0.36 0.36 0.39 0.43 0.47", "LAK, whole hole": "0.00 0.00 0.00 0.00 0.01 0.03 0.09 0.20 0.42 0.77 1.13 1.18 0.96 0.73 0.58 0.60 0.73 0.83 0.79 0.64 0.50 0.43 0.44 0.49 0.51 0.48 0.41 0.34 0.34 0.37 0.37 0.35 0.31 0.31 0.34 0.34 0.31 0.30 0.34 0.38 0.42"}, "peaks_in_eV_(and_Mb)": {"r²SCAN, whole hole": "533.3 (1.26), 536.7 (0.88), 539.8 (0.52), 542.8 (0.38)", "r²SCAN, half a hole": "533.6 (1.24), 536.8 (1.11), 539.5 (0.69), 542.5 (0.46), 545.2 (0.40)", "LAK, whole hole": "533.3 (1.21), 536.6 (0.84), 539.9 (0.51), 542.8 (0.38), 545.1 (0.35)"}, "edge_eV": {"r²SCAN, whole hole": 531.7, "r²SCAN, half a hole": 531.75, "LAK, whole hole": 531.65}, "mean_energy_eV": {"r²SCAN, whole hole": 538.15, "r²SCAN, half a hole": 538.37, "LAK, whole hole": 538.12}}, "absorption_with_the_defect": {"cross-section_in_Mb_at_every_0.5_eV_from_528_eV": {"r²SCAN, whole hole": "0.00 0.00 0.00 0.00 0.00 0.00 0.00 0.00 0.01 0.06 0.16 0.35 0.56 0.85 1.17 1.33 1.19 0.90 0.87 1.01 1.12 1.02 0.87 0.78 0.71 0.62 0.51 0.42 0.37 0.36 0.36 0.33 0.30 0.30 0.31 0.33 0.33 0.31 0.28 0.29 0.35", "r²SCAN, half a hole": "0.00 0.00 0.00 0.00 0.00 0.00 0.00 0.01 0.03 0.08 0.17 0.28 0.47 0.70 0.73 0.65 0.73 0.87 0.89 1.00 1.20 1.27 1.19 1.09 1.09 1.01 0.84 0.67 0.58 0.57 0.52 0.42 0.37 0.37 0.39 0.40 0.38 0.33 0.30 0.34 0.42", "LAK, whole hole": "0.00 0.00 0.00 0.00 0.00 0.00 0.00 0.00 0.01 0.05 0.15 0.33 0.57 0.96 1.40 1.42 1.02 0.71 0.74 0.94 1.07 1.00 0.84 0.75 0.72 0.62 0.50 0.43 0.38 0.36 0.35 0.33 0.31 0.32 0.32 0.32 0.32 0.29 0.28 0.29 0.34"}, "peaks_in_eV_(and_Mb)": {"r²SCAN, whole hole": "535.5 (1.33), 538.0 (1.12)", "r²SCAN, half a hole": "534.8 (0.74), 538.4 (1.27)", "LAK, whole hole": "535.2 (1.49), 538.1 (1.07)"}, "edge_eV": {"r²SCAN, whole hole": 533.26, "r²SCAN, half a hole": 533.36, "LAK, whole hole": 533.31}, "mean_energy_eV": {"r²SCAN, whole hole": 538.87, "r²SCAN, half a hole": 539.59, "LAK, whole hole": 538.85}}, "change_from_the_perfect_film_eV": {"edge": {"r²SCAN, whole hole": 1.57, "r²SCAN, half a hole": 1.61, "LAK, whole hole": 1.66}, "mean energy": {"r²SCAN, whole hole": 0.72, "r²SCAN, half a hole": 1.22, "LAK, whole hole": 0.73}}, "run_times": ["r²SCAN ground state, with core levels and field gradients, in VASP, 2 runs (174 to 175 atoms): 508 to 623 s each on 16 vCPUs (Intel Xeon).", "r²SCAN single point with a core hole, and its absorption at that density, in VASP, 2 runs (174 to 175 atoms): 2,861 to 2,879 s each on 16 vCPUs (AMD EPYC, Intel Xeon).", "r²SCAN single point with half a core hole, and its absorption at that density, in VASP, 2 runs (174 to 175 atoms): 2,300 to 2,549 s each on 16 vCPUs (AMD EPYC).", "LAK single point with a core hole, and its absorption at that density, in VASP, 2 runs (174 to 175 atoms): 1,791 to 3,110 s each on 16 vCPUs (AMD EPYC, Intel Xeon).", "LAK ground state, with core levels and field gradients, in VASP, 2 runs (174 to 175 atoms): 828 to 1,149 s each on 16 vCPUs (AMD EPYC, Intel Xeon)."]}